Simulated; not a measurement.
{"defect": "a dangling bond on N, backed by two Si", "passivant": "Se in place of the N", "place": "4.5 Å into the amorphous Si₄O₅N₂ from interface 2, Si(001) under Si₄O₅N₂", "stack": "Si₄O₅N₂ on Si(001)", "series": ["one dangling bond's passivants (at H144, a dangling bond on N, backed by two Si) in a stack of Si₄O₅N₂ on Si(001), by the passivant", "Se in place of the N on the dangling bonds in a stack of Si₄O₅N₂ on Si(001)"], "model": "The clean cell has 236 atoms and is 11.5 × 11.5 Å in the plane. It repeats 18 Å of Si and 11 Å of amorphous Si₄O₅N₂, with no vacuum. In the plane the Si has r²SCAN's lattice constant (a = 5.444 Å). The film is one small, fully bonded network of about 2.4 g/cm³, which stands in for the glass. The channel's atoms with one, two and three bonds to O or N number 4, 4 and 1 at interface 1, and 4, 5 and 3 at interface 2. The cell is one of 48 networks that were annealed by switching bonds under a model of springs, with six H atoms on chosen sorts of site. The learned potential PET-MAD relaxed the lowest, and r²SCAN chose among eight for a low energy, a clean gap, a small field in the channel and a usual density. The cell was aged until 47 anneals and pushes with PET-MAD proposed nothing that r²SCAN put 0.01 eV lower. r²SCAN then relaxed its atoms and its period. A real interface has many local structures, and this is only one.", "method": "Plane-wave PAW DFT in our DFT code, with waves that fade out about a cutoff of 510 eV and end at 561, the one k-point (¼, ¼, ¼) and 0.01 eV of Gaussian smearing. The meta-GGA r²SCAN and the screened hybrid HSE06 each relaxed all the atoms, at a fixed lattice. The learned potential PET-MAD, which knows no charge, relaxed 11 starts of the bare defect and 14 with the passivant, and proposed their forms. Rough neutral single points, and then the relaxed states' orbitals, suggested which charges could be stable with the Fermi level between about -1.6 and 2.7 eV on HSE06's scale below. No charge past ±4 was tried, nor past ±2 in a cell that differs from the clean one only by an O atom or an added H. r²SCAN relaxed the likeliest forms, and any that were built by rule, with the charge +1, 0 or −1 when bare and +2 or 0 with the passivant. HSE06 relaxed the lowest of them, and further starts. Each charge's lowest state was then solved again with a free spin and a search for lower electronic states. A charge counts only if it stays at the defect, and its periodic images are removed by this study's own solution of Komsa and Pasquarello's model for layered dielectrics. The single points are only of the charges that HSE06 holds. So small a cell can't show a shallow level. A layer's band edges are calculated apart, in the same functional on a k-mesh, and lined up by the potential at its inner atoms. They are the bulk material's, and lack a thin layer's confinement, though a monolayer's are those of the lone sheet. A crystal's have r²SCAN's shift from spin–orbit coupling, which nothing else has, and a glass's lie in the tails of its bands. No energy has vibrations or temperature.", "known_errors": "Against 10 measured activation energies of H₂'s reaction with dangling bonds and of the H's loss, with zero-point terms, HSE06 was 0.35 eV off on average (16% of their size). That missed our marks, but beat predicting no change between like cases. The others' mean misses were: HISS 0.36 eV (17%), r²SCAN 0.39 eV (18%). At the Si and Ge of a channel, its barriers counted from H₂ in the gas were on average 0.33 eV too low (21%), and its energies to free an H atom 0.48 eV too high (18%). Some of the measured barriers count from H₂ dissolved in the oxide, which could move that first error by 0.1 eV (6%) either way. Those are all in Si, SiGe, SiC or SiO₂, and no other material's, passivant's or step's energy was checked. r²SCAN's anharmonic X–H stretches were on average 2.6% from 12 measured ones, some of them on free surfaces. That failed our check, as it did no better between like cases than predicting no change. Against 10 measured levels of dangling bonds at Si and SiC under SiO₂, HSE06 was 0.58 eV off on average (28% of the gap). That failed our check, as it did no better between like cases than predicting no change. On Si its +1/0 levels were on average 0.31 eV too low (28%), and its 0/−1 levels 0.13 eV too high (12%). On SiC those of a C adatom over a second-layer C, which may not be the measured centre, were 2.01 eV too high (62%). Against 46 measured levels of main-group defects in bulk crystals, placed in the middle of such stacks' channels, HSE06 gave a value for 43, and was 0.13 eV off on average (7% of the gap). That missed our marks, but beat predicting no change between like cases. Against 24 measured levels of transition metals placed likewise, HSE06 was 0.18 eV off on average (13% of the gap). That passed our check. Against 9 measured levels in insulators, which are less surely assigned, HSE06 gave a value for 7, and was 0.54 eV off on average (8% of the insulator's calculated gap), mostly too low. That missed our marks, but beat predicting no change between like cases. Against 36 measured valence offsets at insulators, HSE06 was 0.73 eV off on average (36% of their size), mostly too low. That missed our marks, but beat predicting no change between like cases. HSE06's isotropic hyperfine couplings were a median of 22% from 9 measured ones. That missed our marks, but beat predicting no change between like cases. A 4×4 k-mesh moved r²SCAN's formation energies of seven defects by up to 0.03 eV (about 1%) in a stack on Si that is 12 Å wide, and a Si vacancy's by 0.18 eV (about 5%) in one of 11 Å. The search for forms had one round unless the method says two, and it can miss a lower one, above all in a glass. After one round, a harder search put some charge over 0.1 eV lower in r²SCAN in 18 of 70 random defects, by 0.55 eV on average (19% of those formation energies) and up to 1.3. After two, a third round did so in 8 of 50 others, by 0.47 eV on average (23% of those formation energies) and up to 1.0. A state with fewer than two unpaired electrons had our DFT code's light search for lower electronic states, and its standard one lowered none of 180 such states. In 139 defects, VASP's r²SCAN levels on the same structures differed by 0.02 eV on average (0.8% of the first layer's HSE06 gap). In 73 cases drawn at random, a wider search from another seed found a passivated form over 0.1 eV lower in r²SCAN for 21, by up to 3.44 eV (74% of its binding energy). In 69 cases, VASP's r²SCAN binding energy on the same structures differed by 0.03 eV on average (0.5%).", "notes": ["Bare: The defect may have further levels in its own layer's wider gap, since a charge whose orbital lies in the bands of Si can't be kept on it here.", "Bare: At a level outside the gap of Si, one of the two charges would in time give its carrier to those bands. It stays at the defect here, since this thin cell's gap is wider or its own atoms hold it.", "With the passivant: Other charges were tried only in r²SCAN, which gave none that HSE06 took up. This cell can't show a shallow level.", "With the passivant: The defect may have further levels in its own layer's wider gap, since a charge whose orbital lies in the bands of Si can't be kept on it here."], "conventions": "Edges, levels and orbitals count from each functional's own valence edge of Si, where that layer comes nearest to the bare defect. A built-in field makes that edge vary with depth, which moves any energy that changes the charge. A binding energy is what it takes to remove the passivant, and a reaction energy is negative where passivation gives energy off. A solid element has its r²SCAN structure, a dense k-mesh, and no spin unless it's Cr, Mn, Fe, Co or Ni. An energy at an edge or at mid-gap has the Fermi level there in Si, and each defect in its lowest held charge. Atoms keep their numbers in the clean stack, added ones follow those, and z runs across the layers. Each near atom is at its periodic image nearest the defect, so a bond may cross the cell's edge. An IAO charge is an atom's charge in our DFT code's intrinsic atomic orbitals.", "band_edges_eV": {"HSE06": {"Si": {"valence": 0.0, "conduction": 1.13}, "amorphous Si₄O₅N₂": {"valence": -2.35, "conduction": 3.65}}, "HISS": {"Si": {"valence": 0.0, "conduction": 1.41}, "amorphous Si₄O₅N₂": {"valence": -2.69, "conduction": 4.18}}, "TASK": {"Si": {"valence": 0.0, "conduction": 1.0}, "amorphous Si₄O₅N₂": {"valence": -2.26, "conduction": 4.36}}, "r²SCAN": {"Si": {"valence": 0.0, "conduction": 0.76}, "amorphous Si₄O₅N₂": {"valence": -1.95, "conduction": 3.08}}, "G₀W₀ from HSE06, in the bulk crystal, on HSE06's scale, with no like correction to the defect's levels": {"known_error": "G₀W₀'s edges aren't shown to be better than the hybrids'. It has no vertex terms or vibrations, its gap of Si is 1.41 eV, or 26% over the 1.12 measured at room temperature, and a start from r²SCAN made seven crystals' gaps 6 to 15% narrower.", "Si": {"valence": -0.55, "conduction": 0.86}}}, "reaction_energy_at_mid-gap_eV": {"exchanging atoms with trigonal Se and N₂ molecules": {"HSE06": -0.59, "HISS": -0.67, "r²SCAN": -0.36}}, "effect on the gap of Si": {"bare, it has the charge −1 across the gap, as a fixed charge or an ionised acceptor; with the passivant, it is neutral across the gap": ["HSE06", "HISS", "r²SCAN"]}, "lowest_held_charges_as_the_Fermi_level_rises_through_that_gap": {"bare": {"HSE06": ["−1"], "HISS": ["−1"], "TASK": ["−1"], "r²SCAN": ["−1"]}, "passivated": {"HSE06": ["0"], "HISS": ["0"], "r²SCAN": ["0"]}}, "charge_transition_levels_eV": {"bare": {"0/−1": {"HSE06": -0.35, "HISS": -0.05, "TASK": -0.77}}, "passivated": "No deep level was found."}, "agreement_of_the_functionals": {"all_give_the_reaction_with_the_elements_one_sign": true, "all_give_one_effect_on_the_gap": true}, "bare_at_mid-gap_in_HSE06": [{"charge": "−1", "net_spin_moment_mu_B": 0, "atoms": [{"atom": "N143", "bonds_angstrom": {"Si173": 1.626, "Si159": 1.638}, "bond_angles_degrees": [125.2], "iao_charge": -1.2, "iao_charge_in_the_clean_stack": -1.07}], "largest_move_of_a_host_atom_angstrom": {"within 5 Å": 0.16, "beyond": 0.04}, "localised_orbitals": [{"eV": -1.07, "spin": "both", "filling": 1.0, "share_on_the_near_atoms": 0.86, "largest_shares": {"N143": 0.58, "N133": 0.09}}, {"eV": -0.7, "spin": "both", "filling": 1.0, "share_on_the_near_atoms": 0.34, "largest_shares": {"N143": 0.25}}, {"eV": -0.69, "spin": "both", "filling": 1.0, "share_on_the_near_atoms": 0.6, "largest_shares": {"N143": 0.43}}], "included_correction_for_periodic_images_eV": 0.16}], "passivated_in_HSE06": [{"charge": "0", "net_spin_moment_mu_B": 0, "atoms": [{"atom": "Se237", "bonds_angstrom": {"Si159": 2.247, "Si173": 2.257}, "bond_angles_degrees": [96.9], "iao_charge": -0.35}], "new_bonds_angstrom": {"Si159–Se237": 2.25, "Si173–Se237": 2.26}, "largest_move_of_a_host_atom_angstrom": {"within 5 Å": 0.41, "beyond": 0.16}, "localised_orbitals": [{"eV": -1.93, "spin": "both", "filling": 1.0, "share_on_the_near_atoms": 0.68, "largest_shares": {"Se237": 0.52}}], "included_correction_for_periodic_images_eV": 0.0, "near_atoms_angstrom": {"Se237": [0.0, 0.0, 0.0], "Si159": [0.19, 0.45, 2.19], "Si173": [-1.93, 1.12, -0.34], "N135": [-2.18, 0.83, -2.02], "O228": [1.32, -0.52, 2.8], "O208": [0.53, 2.01, 2.35], "O191": [-0.03, -0.8, -3.07], "O235": [-3.18, 0.47, 0.48], "N133": [-1.26, 0.12, 3.06], "Si176": [-0.9, 0.61, -3.2], "O204": [-2.05, 2.69, 0.05], "O194": [1.94, 2.96, 0.44], "O210": [-1.86, -2.36, 2.08], "O217": [3.34, 0.89, 1.46], "O192": [-2.73, -2.66, -0.35], "O206": [0.02, 2.0, -3.33], "Si166": [0.91, 3.42, 1.62]}}], "charges_tried_and_not_held_with_the_passivant": {"r²SCAN": {"+2": "a hole lay in the stack's own filled states, wholly or in part"}}, "run_times": ["r²SCAN relaxation in our DFT code, 10 runs (235 to 236 atoms): 59 to 415 s each on 16 vCPUs (AMD EPYC, Intel Xeon).", "search of the defect's forms with the learned potential PET-MAD, 2 runs (235 atoms): 127 to 222 s each on 16 vCPUs (AMD EPYC, Intel Xeon).", "r²SCAN single point with a search for lower states in our DFT code, 3 runs (235 to 236 atoms): 88 to 152 s each on 16 vCPUs (AMD EPYC).", "r²SCAN rough single points on the proposed forms in our DFT code, 3 runs (235 atoms): 45 to 195 s each on 16 vCPUs (AMD EPYC, Intel Xeon).", "HSE06 relaxation in our DFT code, 3 runs (235 to 236 atoms): 182 to 299 s each on 16 vCPUs (AMD EPYC).", "HSE06 single point with a search for lower states in our DFT code, 3 runs (235 to 236 atoms): 29 to 37 s each on one H200.", "HSE06 relaxation in our DFT code, 2 runs (235 atoms): 26 to 32 s each on one H200.", "HISS single point with a search for lower states in our DFT code, 3 runs (235 to 236 atoms): 45 to 62 s each on one H200.", "TASK single point with a search for lower states in our DFT code, 3 runs (235 to 236 atoms): 90 to 599 s each on 16 vCPUs (AMD EPYC).", "HSE06 single point with a search for lower states in our DFT code (235 atoms): 886 s on 32 vCPUs (AMD EPYC).", "HISS single point with a search for lower states in our DFT code (235 atoms): 1,676 s on 32 vCPUs (Intel Xeon)."]}